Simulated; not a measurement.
{"formula": "K2CuCoF6", "space_group": "P4/mmm", "property": "magnetic ground state among collinear orders", "method": {"name": "r²SCAN+U (U = 2.3 eV on Co)", "program": "dft", "known_error": "On oxides and halides with a U in our tests, it told rightly whether a magnet has a net moment or is an antiferromagnet in 158 of 184, missed measured ordered moments by 0.3 μB on average, and gave an order to 10 of 11 that really have none. Its competing phases and elements may have used any of our builds. Put on one zero, their energies agreed within 0.13 meV per atom in nine of ten, but about one magnetic run in fifty ended in another state."}, "notes": ["The moments are spins alone, and a site's is that within a sphere whose radius is about 0.4 of its atom's shortest bond.", "A label such as F1 counts that element's sites, in the structure's order.", "The polarisation is averaged over about 0.1 eV."], "caution": "Some of these results are doubtful; see the notes after them.", "structure": {"cell": {"a": 4.064, "c": 7.978}, "sites": [["K", "2g", 0, 0, 0.2439], ["Cu", "1c", 0.5, 0.5, 0], ["Co", "1d", 0.5, 0.5, 0.5], ["F", "2e", 0, 0.5, 0.5], ["F", "2f", 0, 0.5, 0], ["F", "2h", 0.5, 0.5, 0.2457]], "relaxed_in": "r²SCAN+U (U = 2.3 eV on Co)", "starting_structure": "a calculated one, made by putting other elements into a structure from the Materials Project or the Crystallography Open Database and relaxing it with the learned potential PET-OMat"}, "values": {"magnetic_order": "ferrimagnetic", "kind_of_order_is_decided_in_this_method": true, "net_moment_μB_per_formula_unit": 2.0, "magnetisation_T": 0.18, "site_moments_μB": {"Cu": -0.75, "Co": 2.63, "F1": 0.05, "F2": -0.07}, "spin_polarisation_at_fermi_level_percent": 100, "whole_band_gap_of_the_insulating_spin_eV": 3.02, "list_of_orders": [{"order": "the ground state's order (spins opposed in all of the Co–Cu pairs at 4.02 Å, none of the Cu–Cu pairs at 4.06 Å and none of the Co–Co pairs at 4.06 Å)", "energy_meV_per_magnetic_atom": -38}, {"order": "spins opposed in half of the Co–Cu pairs at 4.02 Å, none of the Cu–Cu pairs at 4.06 Å and none of the Co–Co pairs at 4.06 Å", "energy_meV_per_magnetic_atom": -19.6}, {"order": "spins opposed in all of the Co–Cu pairs at 4.02 Å, half of the Cu–Cu pairs at 4.06 Å and half of the Co–Co pairs at 4.06 Å", "energy_meV_per_magnetic_atom": -4.1}, {"order": "parallel spins", "energy_meV_per_magnetic_atom": 0}, {"order": "spins opposed in all of the Co–Cu pairs at 4.02 Å, all of the Cu–Cu pairs at 4.06 Å and all of the Co–Co pairs at 4.06 Å", "energy_meV_per_magnetic_atom": 1.5}]}, "ground_state": {"method": "r²SCAN+U", "program": "dft", "energy_above_hull_meV_per_atom": 15}, "notes_on_the_results": {"notes": ["By their coarse meshes of k-points, the list's energies can be several meV off.", "Spins are opposed in all of the Co–Cu pairs at 3.99 Å and in none of the Co–Co pairs at 4.06 Å. The pairs that F bridges at over 140° are Co–F–Cu at 3.99 Å (179°), all opposed; Co–F–Co at 4.06 Å (180°), all parallel; and Cu–F–Cu at 4.06 Å (180°), all parallel.", "This is the lowest state found from ten collinear starts. The list's distances and energies, per Cu or Co atom, are from rougher runs with fewer k-points, on the structure relaxed from parallel spins. With the two compared states relaxed and with the full k-points, this state lies 38 meV per Cu or Co atom below parallel spins. The list leaves out further states, from +14.5 up.", "The electrons with a U may settle in several states, and this is the lowest that a search found in this cell. The orbitals with a U have less symmetry than the starting structure, and the atoms were free to follow. A run that starts from free atoms' orbitals, with high parallel spins, ends instead in another metallic state. That lies 110 meV per atom above the lowest state that a search of the orbitals finds, with both on a starting guess that a learned potential had relaxed and DFT hadn't.", "It is a half-metal, with its gap in the minority spin.", "The crystal comes out as a metal with its U, which suits insulators: a U favours moments, and an order of charges or orbitals that would open a gap can be missed."]}}